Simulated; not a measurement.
{"formula": "CaLaMg2Au4", "space_group": "P4/mmm", "property": "electric field gradients and quadrupole couplings", "method": {"name": "r²SCAN", "program": "dft", "known_error": "These runs use's own PAW data, which differ from the ground state's."}, "notes": ["The gradients are for atoms at rest. Vzz is the tensor's principal value of largest size. A coupling is the size of eQVzz/h, for the isotope's tabulated quadrupole moment Q (Stone, IAEA, INDC(NDS)-0833, 2021). A site's number counts its element's sites in the structure's order.", "Spin–orbit coupling is left out, which can move the gradients at and beside Au. In our tests it moved some heavy elements' by next to nothing, and Bi's in Bi₂Se₃ by over half."], "caution": "Some of these results are doubtful; see the notes after them.", "values": {"sites": {"Ca": {"Vzz_1e21_V_per_m2": 0.4, "asymmetry": 0.0, "isotope": "43Ca", "quadrupole_coupling_size_MHz": 0.394, "highest_NQR_line_MHz": 0.084}, "La": {"Vzz_1e21_V_per_m2": null}, "Mg1": {"Vzz_1e21_V_per_m2": -0.11, "asymmetry": 0.0, "isotope": "25Mg", "quadrupole_coupling_size_MHz": 0.512, "highest_NQR_line_MHz": 0.154}, "Mg2": {"Vzz_1e21_V_per_m2": 0.24, "asymmetry": 0.0, "isotope": "25Mg", "quadrupole_coupling_size_MHz": 1.15, "highest_NQR_line_MHz": 0.346}, "Au": {"Vzz_1e21_V_per_m2": 1.46, "asymmetry": 0.64, "Vzz_axis": "at right angles to c", "isotope": "197Au", "quadrupole_coupling_size_MHz": 19.3, "highest_NQR_line_MHz": 10.3}}}, "structure": {"cell": {"a": 5.001, "c": 7.009}, "sites": [["Ca", "1a", 0, 0, 0], ["La", "1d", 0.5, 0.5, 0.5], ["Mg", "1b", 0, 0, 0.5], ["Mg", "1c", 0.5, 0.5, 0], ["Au", "4i", 0, 0.5, 0.2368]], "relaxed_in": "r²SCAN", "starting_structure": "a calculated one from the Open Quantum Materials Database"}, "ground_state": {"method": "r²SCAN", "program": "dft", "energy_above_hull_meV_per_atom": 67, "magnetic_order": "none"}, "notes_on_the_results": {"notes": ["In 10²¹ V/m², Vzz comes out as −0.12 (asymmetry 0.00) at La. That isn't given as a value, since it changes much with the k-points.", "At Au, a coarser mesh of k-points changes the gradient by 17%.", "By Löwdin's projections in the DFT code, Au's d orbitals hold 9.72 electrons, and dxy + dx²−y² − (dxz + dyz)/2 − dz² is +0.02, with z along the axis of Vzz. These counts move charge from anions to cations, so they compare only between sites with like neighbours, and to about 0.03 electron. A positive imbalance makes Vzz more positive, but uneven p orbitals, which aren't counted, often outweigh it.", "The gradient at Au is less sure than the known error says. Those of linear gold(I) were 11 to 38% too small, and those of square-planar gold(III) up to 1.9 mm/s off, most of all where the measured one is near zero.", "At Ca, Mg1 and Mg2, a coarser mesh of k-points may change the gradient by up to a quarter, or by 0.04 × 10²¹ V/m² where it is small."]}, "run_times": {"this_property": ["r²SCAN single point with electric field gradients (8 atoms, 2,268 k-points): 67 s on 4 vCPUs (Intel Xeon).", "r²SCAN single point with electric field gradients on a coarser k-mesh as a check (8 atoms, 1,134 k-points): 66 s on 4 vCPUs (Intel Xeon).", "r²SCAN single point (8 atoms, 490 k-points): 13 s on 4 vCPUs (AMD EPYC).", "Together these used 9.7 vCPU-minutes."]}}